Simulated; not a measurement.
{"series": "Crystals in I4/mmm with 1 Y and 2 X in the primitive cell: Hall coefficients", "what_changes": "the element X, and at times its site or the structure's type", "about": "These values are gathered from the members' own records, and the series may have further members that aren't given here. A pair of members is compared in the methods that have both. The methods disagree on it if two put it in opposite orders, each by more than any stated margin, and it's otherwise too close to tell if one is within that margin. Signs are counted likewise. A percentage is null where the mean size is within the margin. Agreement between methods doesn't show that they're right.", "quantities": [{"quantity": "the mean weak-field Hall coefficient at 295 K, for equal mean free paths, in 1e-10 m³/C", "methods_and_checks": ["Plane-wave PAW DFT, on perfect crystals at zero pressure, some of which may really be disordered, or stable only at another pressure or temperature. The main method is r²SCAN. Every method takes the main one's 0 K lattice. The transport is semiclassical, and the scattering isn't calculated: all states are assumed to have equal paths. The mean is a third of the Hall tensor's trace, and is negative for electrons. Our Hall coefficients missed their lab check, which was fixed beforehand for equal paths. In 15 nonmagnetic compounds at room temperature, two of them silicides and none an aluminide, the main method's differed from the measured ones by a median 59%, with one sign wrong, and 5 of 14 elements' signs were wrong too. For equal times the compounds' differed by 57%, with no sign wrong. With the phonons' own scattering they differed by 39%, with no sign wrong, in the 14 that gave a value. Most of the measurements are of films or were read off figures, and three doubtful ones were left out. Other studies of three of our worst misses, which we looked for only afterwards, differ from those used by up to tenfold and lie nearer to ours, so these figures may overstate our errors up to twofold."], "members": [{"member": "YC2 (I4/mmm)", "r²SCAN": -2.26, "PBEsol": -2.25, "LAK": -2.26, "HSE06": -2.26, "r²SCAN with spin–orbit coupling": -2.25}, {"member": "YAg2 (I4/mmm)", "r²SCAN": -0.927, "PBEsol": -1.27, "LAK": -0.537, "HSE06": -0.834, "r²SCAN with spin–orbit coupling": -0.913}, {"member": "YAu2 (I4/mmm)", "note": "The mean Hall coefficient's sign depends on the scattering: r²SCAN's for equal paths is the opposite of that for the phonons' own scattering in r²SCAN and PBEsol, and so may be wrong. In r²SCAN its bands' parts of the mean Hall coefficient for equal paths nearly cancel, so unequal scattering could change even its sign.", "r²SCAN": -0.016, "PBEsol": -0.108, "LAK": -0.378, "HSE06": 0.105, "r²SCAN with spin–orbit coupling": 0.098}], "agreement": {"margin": 0.05, "all methods": {"on_each_member's_sign": {"agree": 2, "disagree": 1}, "on_each_pair's_order": {"agree": 3, "disagree": 0}}, "PBEsol against r²SCAN": {"on_each_member's_sign": {"agree": 2, "disagree": 0, "too_close_to_tell": 1}, "on_each_pair's_order": {"agree": 3, "disagree": 0}, "mean_difference": -0.142, "mean_absolute_difference_as_percent_of_the_mean_size": 13.9, "mean_absolute_difference_in_changes_between_members_as_percent_of_their_mean_size": 15.7}, "LAK against r²SCAN": {"on_each_member's_sign": {"agree": 2, "disagree": 0, "too_close_to_tell": 1}, "on_each_pair's_order": {"agree": 3, "disagree": 0}, "mean_difference": 0.00933, "mean_absolute_difference_as_percent_of_the_mean_size": 23.5, "mean_absolute_difference_in_changes_between_members_as_percent_of_their_mean_size": 33.5}, "HSE06 against r²SCAN": {"on_each_member's_sign": {"agree": 2, "disagree": 0, "too_close_to_tell": 1}, "on_each_pair's_order": {"agree": 3, "disagree": 0}, "mean_difference": 0.0713, "mean_absolute_difference_as_percent_of_the_mean_size": 6.7, "mean_absolute_difference_in_changes_between_members_as_percent_of_their_mean_size": 5.4}, "r²SCAN with spin–orbit coupling against r²SCAN": {"on_each_member's_sign": {"agree": 2, "disagree": 0, "too_close_to_tell": 1}, "on_each_pair's_order": {"agree": 3, "disagree": 0}, "mean_difference": 0.046, "mean_absolute_difference_as_percent_of_the_mean_size": 4.3, "mean_absolute_difference_in_changes_between_members_as_percent_of_their_mean_size": 4.6}}}, {"quantity": "the mean weak-field Hall coefficient at 295 K, for equal relaxation times, in 1e-10 m³/C", "methods_and_checks": ["Plane-wave PAW DFT, on perfect crystals at zero pressure, some of which may really be disordered, or stable only at another pressure or temperature. The main method is r²SCAN. Every method takes the main one's 0 K lattice. The transport is semiclassical, and the scattering isn't calculated: all states are assumed to have equal times. The mean is a third of the Hall tensor's trace, and is negative for electrons. Our Hall coefficients missed their lab check, which was fixed beforehand for equal paths. In 15 nonmagnetic compounds at room temperature, two of them silicides and none an aluminide, the main method's differed from the measured ones by a median 59%, with one sign wrong, and 5 of 14 elements' signs were wrong too. For equal times the compounds' differed by 57%, with no sign wrong. With the phonons' own scattering they differed by 39%, with no sign wrong, in the 14 that gave a value. Most of the measurements are of films or were read off figures, and three doubtful ones were left out. Other studies of three of our worst misses, which we looked for only afterwards, differ from those used by up to tenfold and lie nearer to ours, so these figures may overstate our errors up to twofold."], "members": [{"member": "YC2 (I4/mmm)", "r²SCAN": -2.14, "PBEsol": -2.15, "LAK": -2.13, "HSE06": -2.16, "r²SCAN with spin–orbit coupling": -2.13}, {"member": "YAg2 (I4/mmm)", "r²SCAN": -2.02, "PBEsol": -2.06, "LAK": -1.76, "HSE06": -2.06, "r²SCAN with spin–orbit coupling": -1.98}, {"member": "YAu2 (I4/mmm)", "note": "The mean Hall coefficient's sign depends on the scattering: r²SCAN's for equal paths is the opposite of that for the phonons' own scattering in r²SCAN and PBEsol, and so may be wrong. In r²SCAN its bands' parts of the mean Hall coefficient for equal paths nearly cancel, so unequal scattering could change even its sign.", "r²SCAN": -1.71, "PBEsol": -1.7, "LAK": -1.74, "HSE06": -1.76, "r²SCAN with spin–orbit coupling": -1.42}], "agreement": {"margin": 0.05, "all methods": {"on_each_member's_sign": {"agree": 3, "disagree": 0}, "on_each_pair's_order": {"agree": 2, "disagree": 0, "too_close_to_tell": 1}}, "PBEsol against r²SCAN": {"on_each_member's_sign": {"agree": 3, "disagree": 0}, "on_each_pair's_order": {"agree": 3, "disagree": 0}, "mean_difference": -0.0133, "mean_absolute_difference_as_percent_of_the_mean_size": 1.0, "mean_absolute_difference_in_changes_between_members_as_percent_of_their_mean_size": 11.6}, "LAK against r²SCAN": {"on_each_member's_sign": {"agree": 3, "disagree": 0}, "on_each_pair's_order": {"agree": 2, "disagree": 0, "too_close_to_tell": 1}, "mean_difference": 0.08, "mean_absolute_difference_as_percent_of_the_mean_size": 5.1, "mean_absolute_difference_in_changes_between_members_as_percent_of_their_mean_size": 67.4}, "HSE06 against r²SCAN": {"on_each_member's_sign": {"agree": 3, "disagree": 0}, "on_each_pair's_order": {"agree": 3, "disagree": 0}, "mean_difference": -0.0367, "mean_absolute_difference_as_percent_of_the_mean_size": 1.9, "mean_absolute_difference_in_changes_between_members_as_percent_of_their_mean_size": 7.0}, "r²SCAN with spin–orbit coupling against r²SCAN": {"on_each_member's_sign": {"agree": 3, "disagree": 0}, "on_each_pair's_order": {"agree": 3, "disagree": 0}, "mean_difference": 0.113, "mean_absolute_difference_as_percent_of_the_mean_size": 5.8, "mean_absolute_difference_in_changes_between_members_as_percent_of_their_mean_size": 65.1}}}, {"quantity": "the mean weak-field Hall coefficient at 295 K, for the phonons' own scattering, in 1e-10 m³/C", "methods_and_checks": ["Plane-wave PAW DFT, on perfect crystals at zero pressure, some of which may really be disordered, or stable only at another pressure or temperature. The main method is r²SCAN. The linearised Boltzmann equation was solved at 295 K, at each functional's own 0 K lattice and without spin–orbit coupling, with harmonic phonons and their couplings from density-functional perturbation theory. It leaves out thermal expansion, anharmonicity, defects and all other scattering. The mean is a third of the Hall tensor's trace, and is negative for electrons. Our Hall coefficients missed their lab check, which was fixed beforehand for equal paths. In 15 nonmagnetic compounds at room temperature, two of them silicides and none an aluminide, the main method's differed from the measured ones by a median 59%, with one sign wrong, and 5 of 14 elements' signs were wrong too. For equal times the compounds' differed by 57%, with no sign wrong. With the phonons' own scattering they differed by 39%, with no sign wrong, in the 14 that gave a value. Most of the measurements are of films or were read off figures, and three doubtful ones were left out. Other studies of three of our worst misses, which we looked for only afterwards, differ from those used by up to tenfold and lie nearer to ours, so these figures may overstate our errors up to twofold."], "members": [{"member": "YC2 (I4/mmm)", "r²SCAN": -2.34, "PBEsol": -2.18, "RPBE": -2.39}, {"member": "YAg2 (I4/mmm)", "r²SCAN": -1.37, "PBEsol": -1.29, "RPBE": -1.91}, {"member": "YAu2 (I4/mmm)", "note": "With the phonons' scattering, the methods disagree on the mean Hall coefficient's sign.", "r²SCAN": 0.189, "PBEsol": 0.119, "RPBE": -0.198}], "agreement": {"margin": 0.05, "all methods": {"on_each_member's_sign": {"agree": 2, "disagree": 1}, "on_each_pair's_order": {"agree": 3, "disagree": 0}}, "PBEsol against r²SCAN": {"on_each_member's_sign": {"agree": 3, "disagree": 0}, "on_each_pair's_order": {"agree": 3, "disagree": 0}, "mean_difference": 0.0567, "mean_absolute_difference_as_percent_of_the_mean_size": 8.0, "mean_absolute_difference_in_changes_between_members_as_percent_of_their_mean_size": 9.1}, "RPBE against r²SCAN": {"on_each_member's_sign": {"agree": 2, "disagree": 1}, "on_each_pair's_order": {"agree": 3, "disagree": 0}, "mean_difference": -0.326, "mean_absolute_difference_as_percent_of_the_mean_size": 25.1, "mean_absolute_difference_in_changes_between_members_as_percent_of_their_mean_size": 19.4}}}, {"quantity": "the transverse magnetoresistance at 295 K, in 10 T and for a path of 10 nm, in %", "methods_and_checks": ["Plane-wave PAW DFT, on perfect crystals at zero pressure, some of which may really be disordered, or stable only at another pressure or temperature. The main method is r²SCAN. Every method takes the main one's 0 K lattice. The transport is semiclassical, and the scattering isn't calculated: all states are assumed to have equal paths. It's a mean over three axes at right angles, and has no lab check."], "members": [{"member": "YC2 (I4/mmm)", "r²SCAN": 0.89, "PBEsol": 0.9, "LAK": 0.87, "HSE06": 0.9, "r²SCAN with spin–orbit coupling": 0.88}, {"member": "YAg2 (I4/mmm)", "r²SCAN": 0.6, "PBEsol": 0.63, "LAK": 0.57, "HSE06": 0.63, "r²SCAN with spin–orbit coupling": 0.6}, {"member": "YAu2 (I4/mmm)", "r²SCAN": 0.48, "PBEsol": 0.48, "LAK": 0.53, "HSE06": 0.43, "r²SCAN with spin–orbit coupling": 0.43}], "agreement": {"margin": 0.01, "all methods": {"on_each_member's_sign": {"agree": 3, "disagree": 0}, "on_each_pair's_order": {"agree": 3, "disagree": 0}}, "PBEsol against r²SCAN": {"on_each_member's_sign": {"agree": 3, "disagree": 0}, "on_each_pair's_order": {"agree": 3, "disagree": 0}, "mean_difference": 0.0133, "mean_absolute_difference_as_percent_of_the_mean_size": 2.0, "mean_absolute_difference_in_changes_between_members_as_percent_of_their_mean_size": 7.3}, "LAK against r²SCAN": {"on_each_member's_sign": {"agree": 3, "disagree": 0}, "on_each_pair's_order": {"agree": 3, "disagree": 0}, "mean_difference": 0.0, "mean_absolute_difference_as_percent_of_the_mean_size": 5.1, "mean_absolute_difference_in_changes_between_members_as_percent_of_their_mean_size": 19.5}, "HSE06 against r²SCAN": {"on_each_member's_sign": {"agree": 3, "disagree": 0}, "on_each_pair's_order": {"agree": 3, "disagree": 0}, "mean_difference": -0.00333, "mean_absolute_difference_as_percent_of_the_mean_size": 4.6, "mean_absolute_difference_in_changes_between_members_as_percent_of_their_mean_size": 19.5}, "r²SCAN with spin–orbit coupling against r²SCAN": {"on_each_member's_sign": {"agree": 3, "disagree": 0}, "on_each_pair's_order": {"agree": 3, "disagree": 0}, "mean_difference": -0.02, "mean_absolute_difference_as_percent_of_the_mean_size": 3.0, "mean_absolute_difference_in_changes_between_members_as_percent_of_their_mean_size": 12.2}}}]}